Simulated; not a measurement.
{"fragment": "Ru(chd)(CO)3", "formula": "RuC9H8O3", "covered_by": "H*, 12 in the cell, or 7.5 a nm²", "abbreviations": {"chd": "1,3-cyclohexadiene, C6H8"}, "face": "Ru(0001)", "about": "Part of a network of reactions for the thermal atomic layer deposition of Ru on itself. The slab was cut from the crystal at rev-vdW-DF2's lattice (a = 2.711, c = 4.276 Å), and is 6.4 Å thick, with its lowest 50% of atoms held. In rev-vdW-DF2's tests of this slab with Cl, CO and an adatom, a finer k-mesh than the energies' moved an energy of adsorption by up to 0.01 eV (0.5%), a wider cell (where the site was the same) by 0.01 eV (0.6%), and more held layers by 0.07 eV (3.3%), where the percentages are of those energies' mean size.", "method": "Plane-wave PAW DFT in our DFT code. rev-vdW-DF2 made the structures and vibrations, from starts that learned potentials proposed, and r²SCAN+rVV10, optB88-vdW and RPBE are single points on those structures. optB88-vdW is close kin to rev-vdW-DF2, so their agreement shows little. RPBE has no dispersion, so it binds large fragments too weakly, to the slab and to each other. A star marks what is adsorbed. Energies are electronic, with no zero-point energy unless they say so. PET-MAD ran with D3 dispersion. The slab is Ru100, with its lowest 50 atoms held, in a cell of 1.59 nm² by 25 Å, with a dipole correction. Its k-mesh is 2×2 shifted for structures and 3×3 shifted for energies, which are extrapolated from a Gaussian smearing of 0.2 eV. Each energy had a search for lower electronic states. rev-vdW-DF2's also tested for a magnet, and the other methods have spin only where it found one. In a bond or a structure the slab's atoms are marked (s) and the layer's (l), and z is from the slab's highest atom under the layer alone. Atoms count as bonded within 1.22 times the sum of their covalent radii plus 0.1 Å, and hollows of different stacking aren't told apart. Wavenumbers are with the slab held still, so by the reduced mass the stretch of a bond to one of its atoms is too low, by up to about half where that atom is much the lighter. The layer is held still too, so the stretch of a heavy atom's bond to one of its light atoms can be several times too low. The layer's copies are spectators, and whatever the equation names is added to them. Every structure has that same count, which stay whole on the slab but are arranged anew, and its energy is taken against the layer alone, as its own search arranged it, which needn't be the lowest way. What is added can squeeze the spectators into the rest of a small cell, which can cost more than on a wide face at this coverage. Only a metal atom that is added, bare or in a complex, may bond to spectators, and not if one of its ligands is their like. Any other bond to one counts as another species, and so as another step. Whether such a layer would form, or last at a process's temperature, isn't tested here.", "the_layer_alone_in_rev-vdW-DF2": {"copies_by_their_bonds": {"H to 3 Ru": 12}}, "known_errors": ["Against 9 binding energies of H, O and small molecules on Ru, Rh and Ir, derived from measurements, the mean absolute error was 0.33 eV (29% of the mean size) in rev-vdW-DF2, 0.49 (43%) in r²SCAN+rVV10, 0.33 (29%) in optB88-vdW and 0.29 (25%) in RPBE. In rev-vdW-DF2, all of them were too strong. RPBE's error is mostly that of NH₃ and two alkanes, which it binds too weakly or not at all. In rev-vdW-DF2, 7 differences between them of over 0.2 eV (0.61 on average) were 25% off, and 100% had the right sign. So rev-vdW-DF2 missed our pass mark (0.2 eV and 25%, with differences under 50% off and 85% right in sign). Trends between faces are barely tested. No measured case had a halogen, a precursor or a large ligand, or was on Mo or a compound.", "In all 26 whole reactions that were checked against tabulated enthalpies (of metal halides, carbonyls and RuO₄), all four methods put the way from the gaseous precursor to the film too far uphill, by a mean 1.6 to 1.9 eV a molecule (47% to 57% of the mean size). Their spread doesn't show this error, and how it's shared among the steps is unknown.", "That check is of clean faces. Among spectators only two values were checked, water's binding among O on Ru and CO's barrier to burning among O on Rh (with 0.44 of a layer, against the measured 0.5), and the mean absolute error was 0.18 eV (20% of the mean size) in rev-vdW-DF2, 0.33 (37%) in r²SCAN+rVV10, 0.18 (21%) in optB88-vdW and 0.27 (30%) in RPBE. These are too few for a pass.", "A lower arrangement may exist. A fragment that is no step's reactant has seldom had such a start.", "Of 161 random states and tops on covered faces, a search twice as long from another seed found one lower by over 0.1 eV for 29 (18%), by 1.12 eV at most, and only a higher one for 25. It found one for 1 of the 2 that had none.", "In 14 random cases with no spin in the narrower cells, VASP's r²SCAN+rVV10 gave the saddles' heights over their two ends within 0.008 eV of this program's on average (1.0% of their mean size), and 0.04 eV at worst."], "search": "The learned potential PET-MAD relaxed 56 starts, and then 32 changes to the lowest. The starts brought the free molecule down onto the layer or into a hole in it, or took its poses from the clean face, so a lower form may lie behind a barrier. Another learned potential relaxed the lowest again. DFT relaxed 4 of the proposed structures.", "reaction": "Ru(chd)(CO)3(g) → Ru(chd)(CO)3*", "its_energy_eV": {"covered": {"rev-vdW-DF2": -3.52, "r²SCAN+rVV10": -4.15, "optB88-vdW": -3.23, "RPBE": -0.9, "range": "3.25 eV, 110% of their mean size (0.92 eV without RPBE)", "signs": "agree"}, "clean": {"rev-vdW-DF2": -3.74, "r²SCAN+rVV10": -4.39, "optB88-vdW": -3.45, "RPBE": -1.2}}, "rise_from_the_clean_face_eV": {"rev-vdW-DF2": 0.22, "r²SCAN+rVV10": 0.24, "optB88-vdW": 0.21, "RPBE": 0.3, "range": "0.09 eV, 37% of their mean size (0.03 eV without RPBE)", "signs": "agree"}, "entrance": "PET-MAD pressed the molecule through the layer onto the slab and lifted it off in several ways, and DFT relaxed only the highest point of the lowest one or two, with the height of its centre held and springs that keep its bonds from stretching far, which can raise it. A point whose layer then moved by over 0.8 Å is passed over, so the easiest way in may be lower. It lay 2.4 Å from the slab, and at -0.55 eV against the free molecule in rev-vdW-DF2. So no clear barrier over the gas was seen, but the potential may hide one further in.", "in_rev-vdW-DF2": {"bonded": "Ru to 3 Ru; C to 3 Ru (×3); O to 1 Ru (×3)", "bonded_on_the_clean_face": "Ru to 3 Ru; C to 3 Ru (×3); O to 1 Ru (×3)", "bonds_to_the_slab_Å": {"Ru1–Ru(s)": [2.76, 2.77, 2.77], "C16–Ru(s)": [2.19, 2.23, 2.29], "O17–Ru(s)": [2.14], "C18–Ru(s)": [2.15, 2.19, 2.25], "O19–Ru(s)": [2.14], "C20–Ru(s)": [2.13, 2.21, 2.34], "O21–Ru(s)": [2.14]}, "own_bonds_Å": {"Ru1–C2": 2.19, "Ru1–C4": 2.19, "C2–C4": 1.43, "Ru1–C6": 2.26, "C4–C6": 1.43, "C6–C8": 1.51, "C8–C11": 1.54, "Ru1–C14": 2.25, "C2–C14": 1.43, "C11–C14": 1.51, "Ru1–C16": 1.97, "C16–O17": 1.25, "Ru1–C18": 2.01, "C18–O19": 1.26, "Ru1–C20": 1.99, "C20–O21": 1.25}, "bader_charge_e": -1.34, "bader_charges_e": {"Ru1": 0.73, "C2": -0.1, "C4": -0.1, "C6": -0.1, "C8": 0.06, "C11": 0.06, "C14": -0.1, "C16": 0.39, "O17": -1.06, "C18": 0.35, "O19": -1.06, "C20": 0.36, "O21": -1.06}, "work_function_eV": {"the_layer_alone": 5.31, "with_it": 4.59}, "wavenumbers_cm-1": "54 72 77 95 105 119 145 151 157 188 257 302 305 315 318 336 363 376 386 406 417 424 442 514 520 536 549 616 618 781 819 832 852 877 918 929 979 1001 1004 1062 1110 1130 1171 1216 1254 1305 1328 1383 1393 1400 1413 1416 1423 1445 1453 2908 2919 2983 2994 3050 3051 3089 3101", "to_the_nearest_spectators_Å": ["C18–H(l) 2.88", "O17–H(l) 3.29", "O19–H(l) 3.34"], "structure_Å": "Ru1 0.00 0.00 2.41; C2 -0.24 0.94 4.36; H3 -0.76 1.90 4.39; C4 -0.95 -0.29 4.36; H5 -2.04 -0.33 4.38; C6 -0.14 -1.45 4.13; H7 -0.67 -2.38 3.88; C8 1.21 -1.60 4.80; H9 1.05 -1.97 5.82; H10 1.79 -2.37 4.27; C11 1.97 -0.26 4.81; H12 2.94 -0.37 4.30; H13 2.20 0.06 5.84; C14 1.17 0.83 4.14; H15 1.70 1.76 3.91; C16 1.59 -0.88 1.64; O17 2.59 -1.47 2.07; C18 -1.60 -0.88 1.58; O19 -2.58 -1.49 2.08; C20 -0.10 1.81 1.60; O21 -0.07 2.97 2.08; Ru(s) -0.01 -1.64 0.18; Ru(s) -1.42 0.77 0.15; Ru(s) 1.37 0.75 0.12; Ru(s) 2.75 -1.64 -0.05; Ru(s) -2.79 -1.65 -0.05; Ru(s) -0.02 3.16 -0.05; H(l) -0.03 -3.24 1.09; H(l) 5.37 -0.04 1.05; H(l) -5.41 -0.04 1.05"}, "run_times": ["a search for a fragment's layers with the learned potential PET-MAD (138 atoms): 2,236 s on 16 vCPUs (AMD EPYC).", "anneals by molecular dynamics, and relaxations with a learned potential, and not DFT (112 atoms): 96 s on one shared H100.", "relaxations with a learned potential, and not DFT, 2 runs (112 to 133 atoms): 1 to 2 s each on one shared H100.", "rev-vdW-DF2 relaxation of a slab in our DFT code, 8 runs (112 to 133 atoms): 59 to 594 s each on 16 vCPUs (AMD EPYC).", "rev-vdW-DF2 single point on a slab in our DFT code, with a search for lower electronic states, 7 runs (112 to 133 atoms): 41 to 919 s each on 16 vCPUs (AMD EPYC).", "a search for a fragment's poses with the learned potential PET-MAD (121 atoms): 662 s on 16 vCPUs (AMD EPYC).", "a search for a fragment's poses among spectators with the learned potential PET-MAD, 2 runs (133 atoms): 954 to 1,038 s each on 16 vCPUs (AMD EPYC).", "r²SCAN+rVV10 single point on a slab in our DFT code, with a search for lower electronic states, 4 runs (112 to 133 atoms): 263 to 404 s each on 16 vCPUs (AMD EPYC).", "optB88-vdW single point on a slab in our DFT code, with a search for lower electronic states, 4 runs (112 to 133 atoms): 93 to 122 s each on 16 vCPUs (AMD EPYC).", "RPBE single point on a slab in our DFT code, with a search for lower electronic states, 4 runs (112 to 133 atoms): 62 to 94 s each on 16 vCPUs (AMD EPYC).", "rev-vdW-DF2 force constants of an adsorbate by finite differences in our DFT code, 4 runs (133 atoms): 924 to 1,273 s each on 16 vCPUs (AMD EPYC).", "rev-vdW-DF2 relaxation with a molecule's height held in our DFT code, with the learned potential PET-MAD choosing the steps, 2 runs (133 atoms): 300 to 628 s each on 16 vCPUs (AMD EPYC)."]}